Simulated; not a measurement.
{"formula": "Ni2Cu3Au4", "space_group": "C2/m", "property": "relaxed structure and formation energy", "method": {"name": "r²SCAN", "program": "our DFT code", "known_error": "On alloys and other crystals with few anions or none in our tests, it missed measured formation enthalpies by 0.05 eV per atom and volumes by 1.5% on average. Its competing phases and elements may have used any of our builds. Put on one zero, their energies agreed within 0.13 meV per atom in nine of ten, but about one magnetic run in fifty ended in another state."}, "notes": ["A learned potential took the relaxation's first steps, and DFT finished it. No distortion of lower symmetry was looked for, except any that an order of spins or orbitals brings, so the crystal may be unstable against one.", "The values with spin–orbit coupling rest on a further run, with no atom moved. All the others leave it out. In our tests on six compounds, our DFT code and VASP differed by 0.01 eV per atom on average in the coupling's effect on the formation energy.", "The hull is built from a list of measured and predicted phases of these elements, in the same method. Most of those were relaxed by a learned potential and then loosely by DFT, which in a few left the potential's cell as it was.", "In our tests the cohesive energies of 22 transition metals missed by 0.4 eV per atom on average, and a compound carries its elements' errors in proportion.", "The states at the Fermi level are averaged over about 0.1 eV.", "A label such as Cu1 counts that element's sites, in the structure's order.", "The formation energy is relative to ferromagnetic fcc Ni, fcc Cu and fcc Au.", "Our list of phases has no other structure of this formula, so none was compared."], "values": {"formation_energy_eV_per_atom": 0.035, "energy_above_hull_meV_per_atom": 75, "cohesive_energy_eV_per_atom": 3.82, "band_gap_eV": 0.0, "states_at_fermi_level_per_eV_per_atom": 0.43, "unenhanced_sommerfeld_coefficient_mJ_per_K2_per_mol_of_atoms": 1.02, "density_g_per_cm3": 14.49, "volume_Å3_per_atom": 13.95, "magnetic_order": "none", "formation_energy_with_spin_orbit_eV_per_atom": 0.017, "band_gap_with_spin_orbit_eV": 0.0, "states_at_fermi_level_with_spin_orbit_per_eV_per_atom": 0.44, "dimensions_of_bonding": 3, "is_polar": false, "nearest_neighbours_Å": {"Ni–Cu": 2.57, "Cu–Au": 2.59, "Ni–Au": 2.62}, "neighbours": {"Ni": "5 Cu (1 at 2.57, 2 at 2.77 and 2 at 2.86 Å) and 7 Au at 2.62 to 2.73 Å [cuboctahedron]", "Cu1": "8 Au (2 at 2.64, 4 at 2.66 and 2 at 2.68 Å) and 4 Ni at 2.86 Å [cuboctahedron]", "Cu2": "3 Ni (1 at 2.57 and 2 at 2.77 Å), 6 Au (1 at 2.59, 3 at 2.72 and 2 at 2.74 Å) and 3 Cu (1 at 2.61 and 2 at 2.64 Å) [cuboctahedron]", "Au1": "6 Cu at 2.59 to 2.74 Å, 3 Ni (2 at 2.62 and 1 at 2.67 Å) and 3 Au (1 at 2.74 and 2 at 2.81 Å) [cuboctahedron]", "Au2": "4 Ni (2 at 2.65, 1 at 2.72 and 1 at 2.73 Å), 4 Cu (2 at 2.66, 1 at 2.68 and 1 at 2.72 Å) and 4 Au (2 at 2.81 and 2 at 2.82 Å) [cuboctahedron]"}, "shortest_distances_of_other_pairs_Å": {"Ni–Ni": 3.95}, "lowest_mixture_of_other_formulas": [{"formula": "Cu2Au3", "space_group": "I4/mmm", "share_of_atoms": 0.556, "formation_energy_eV_per_atom": -0.05, "structure_is_from": "Alexandria"}, {"formula": "CuAu", "space_group": "P4/mmm", "share_of_atoms": 0.222, "formation_energy_eV_per_atom": -0.055, "structure_is_from": "the Materials Project"}, {"formula": "Ni", "share_of_atoms": 0.222}], "energy_above_that_mixture_meV_per_atom": 75}, "structure": {"cell": {"a": 8.165, "b": 3.945, "c": 8.011, "beta": 103.32}, "sites": [["Ni", "4i", 0.3231, 0, 0.7691], ["Cu", "2a", 0, 0, 0], ["Cu", "4i", 0.3361, 0, 0.452], ["Au", "4i", 0.0128, 0, 0.3322], ["Au", "4i", 0.3362, 0, 0.1127]], "relaxed_in": "r²SCAN", "before_relaxation": {"source": "a calculated one from the Alexandria database", "space_group": "C2/m", "cell": {"a": 8.273, "b": 3.973, "c": 8.167, "beta": 103.48}, "sites": [["Ni", "4i", 0.3236, 0, 0.7694], ["Cu", "2a", 0, 0, 0], ["Cu", "4i", 0.3358, 0, 0.4514], ["Au", "4i", 0.012, 0, 0.3325], ["Au", "4i", 0.3361, 0, 0.1126]]}}, "notes_on_the_results": {"notes": ["No lower state came from starting with parallel or opposed spins. The first, coarse run had moments, which died in the relaxation."]}, "run_times": {"relaxation_and_ground_state": ["The learned potential PET-OMat, first guess at the structure, which DFT may not use (9 atoms): 11 s on 4 vCPUs (Intel Xeon).", "Our DFT code, r²SCAN single point, 3 runs (9 atoms): from 22 s (72 k-points, spin-polarised) to 35 s (300 k-points, light settings) on 4 vCPUs (Intel Xeon), summing to 80 s.", "Our DFT code, r²SCAN single point, 9 runs: from 10 s (9 atoms, 288 k-points, spin-polarised, light settings) to 53 s (18 atoms, 144 k-points, spin-polarised, light settings) on 16 vCPUs (AMD EPYC), summing to 3.1 min.", "Our DFT code, r²SCAN relaxation, 2 runs (9 atoms, 300 k-points, spin-polarised, 5 steps): 17 to 22 s each on 16 vCPUs (AMD EPYC).", "Our DFT code, r²SCAN single point with band energies (9 atoms, 384 k-points, bands at 548 k-points): 21 s on 16 vCPUs (AMD EPYC).", "Our DFT code, r²SCAN single point with density of states (9 atoms, 192 k-points, 1,536-point k-mesh for the density of states): 11 s on 16 vCPUs (AMD EPYC).", "Our DFT code, r²SCAN+SOC single point with density of states (9 atoms, 192 k-points, 1,536-point k-mesh for the density of states): 3.1 min on 16 vCPUs (Intel Xeon).", "Together these used 2.1 vCPU-hours."]}}